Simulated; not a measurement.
{"formula": "Sc5Ag2", "space_group": "Ibam", "property": "plasma frequency and Fermi velocity", "method": {"name": "r²SCAN", "program": "The DFT code and BoltzTraP2 26.3.1", "known_error": "In our tests on 28 metals, its plasma frequencies missed the measured ones by 13% in the median and were mostly too high, most of all in the magnets Fe and FeSn, at 1.7 and 2.6 times the measured."}, "notes": ["BoltzTraP2 interpolated the bands from 795 irreducible k-points. The sums over the Fermi surface are at 300 K, without spin–orbit coupling. The plasma frequency is Drude's, unscreened. All electrons are taken to have one mean free path λ, which isn't calculated. Correlations that make electrons heavier are left out.", "These are the figures of the magnetic order that is given, and can change much with that order."], "caution": "The crystal's structure or ground state is in some doubt; see the notes after the results.", "values": {"plasma_frequency_eV": 1.32, "rms_fermi_velocity_1e5_m_per_s": 1.44, "resistivity_times_mean_free_path_1e-16_ohm_m2": 45.6, "lowest_plasma_frequency_eV": 1.27, "highest_plasma_frequency_eV": 1.38, "resistivity_times_mean_free_path_along_best_axis_1e-16_ohm_m2": 41.3, "resistivity_times_mean_free_path_along_worst_axis_1e-16_ohm_m2": 50.5, "spin_polarisation_of_current_percent": 19}, "structure": {"cell": {"a": 6.823, "b": 14.349, "c": 6.368}, "sites": [["Sc", "4a", 0, 0, 0.25], ["Sc", "8g", 0, 0.2268, 0.25], ["Sc", "8j", 0.1484, 0.4105, 0], ["Ag", "8j", 0.2424, 0.6206, 0]], "relaxed_in": "r²SCAN", "starting_structure": "a calculated one from the Alexandria database"}, "ground_state": {"method": "r²SCAN", "program": "dft", "energy_above_hull_meV_per_atom": 70, "magnetic_order": "ferromagnetic", "kind_of_order_is_decided_in_this_method": false}, "notes_on_the_results": {"notes": ["The plasma frequency is 1.38 eV along c, 1.32 along b and 1.27 along a, with a root mean square of 1.32.", "The resistivity times λ is 41.3 × 10⁻¹⁶ Ω m² along c, 46.0 along b and 50.5 along a, with a harmonic mean of 45.6.", "The mean plasma frequency is 1.02 eV for the majority spin and 0.84 eV for the minority spin, which add in squares. In these sums the two spins have 0.52 and 0.20 states per eV and atom, with root-mean-square velocities of 1.31 and 1.73 × 10⁵ m/s. With one relaxation time, the current's spin polarisation is 19%, in favour of the majority spin.", "The remaining notes are on the crystal's structure and ground state.", "The magnetic order is undecided, since the lowest states are too close to rank with confidence. DFT often gives a metal weak moments that the real one lacks, so this one's may not be real."]}, "run_times": {"this_property": ["r²SCAN single point with band energies, 8 runs (14 atoms, 320 k-points, spin-polarised): from 38 s (bands at 132 k-points) to 2.0 min (bands at 320 k-points) on 16 vCPUs, summing to 12 min.", "BoltzTraP2, band interpolation and Boltzmann transport, 4 runs (14 atoms): from 6 s (23 bands, 54 irreducible k-points) to 8 s (24 bands, 795 irreducible k-points) on 4 vCPUs (AMD EPYC), summing to 26 s.", "Together these used 3.1 vCPU-hours."]}}